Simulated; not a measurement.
{"formula": "C9H10CeNO12", "space_group": "P-1", "property": "surface energy and band edges", "of": {"face": "(1 0 -1)", "termination": "HO (out of H2ON), with CO2 (out of CHO4) at 0.96 Å, CH at 1.99 Å, C at 2.23 Å, H at 2.34 Å, O at 2.48 Å, CH at 2.66 Å, HO2 (out of CHO4) at 2.80 Å, C at 2.97 Å, H at 3.42 Å, HN (out of H2ON) at 3.74 Å and C at 4.12 Å beneath it as cut"}, "method": {"name": "r²SCAN+rVV10 on a slab", "program": "dft"}, "notes": ["The cut isn't flat, but goes round some atoms.", "The cut breaks 2.4 Ce–O (2.58 Å) bonds per nm², besides 7.2 H···O (1.50 to 1.81 Å) hydrogen bonds, for the two new faces together.", "The slab is bare and stoichiometric. A learned potential (PET-OMat) chose its cut and starting positions, from which r²SCAN+rVV10 relaxed it.", "The remaining notes are on the crystal's structure and ground state.", "r²SCAN leaves the 4f electron of trivalent Ce at the Fermi level, which can make an insulator a metal. A partly filled 4f shell has several states in r²SCAN, and a calculation can end in one that is up to 0.1 eV per atom above the lowest.", "Beside the open 4f shell of trivalent Ce, Eu or Yb, the gap in r²SCAN+rVV10 usually opens at the 4f levels, and was 4 to 8 times too narrow in our tests on five oxides.", "r²SCAN+rVV10 can choose the wrong magnetic order, or give one to a crystal that really has none."], "caution": "Some of these results are doubtful; see the notes after them.", "values": {"surface_energy_J_per_m2": null, "ionisation_energy_eV": null, "electron_affinity_eV": null}, "structure": {"cell": {"a": 8.209, "b": 8.991, "c": 9.442, "alpha": 97.27, "beta": 115.79, "gamma": 93.74}, "sites": [["N", "2i", 0.2249, 0.0817, 0.4724], ["H", "2i", 0.0826, 0.7347, 0.0549], ["H", "2i", 0.0972, 0.3195, 0.9414], ["H", "2i", 0.1166, 0.509, 0.6775], ["H", "2i", 0.2298, 0.6004, 0.8518], ["H", "2i", 0.3219, 0.7618, 0.7186], ["H", "2i", 0.3192, 0.0705, 0.0754], ["H", "2i", 0.3928, 0.7161, 0.0996], ["H", "2i", 0.4026, 0.4772, 0.1499], ["H", "2i", 0.4849, 0.498, 0.3306], ["H", "2i", 0.458, 0.3425, 0.9427], ["Ce", "2i", 0.1705, 0.3043, 0.3058], ["C", "2i", 0.1723, 0.2537, 0.6598], ["C", "2i", 0.2162, 0.101, 0.6109], ["C", "2i", 0.2242, 0.9943, 0.8524], ["C", "2i", 0.2507, 0.9873, 0.7045], ["C", "2i", 0.271, 0.9535, 0.421], ["C", "2i", 0.2868, 0.9492, 0.2686], ["C", "2i", 0.2964, 0.8528, 0.6503], ["C", "2i", 0.308, 0.8342, 0.5066], ["C", "2i", 0.3519, 0.684, 0.4511], ["O", "2i", 0.0426, 0.3125, 0.0143], ["O", "2i", 0.0925, 0.9161, 0.8474], ["O", "2i", 0.1238, 0.6011, 0.7494], ["O", "2i", 0.1763, 0.2816, 0.7937], ["O", "2i", 0.1407, 0.3442, 0.5609], ["O", "2i", 0.2213, 0.5794, 0.3913], ["O", "2i", 0.2858, 0.075, 0.2198], ["O", "2i", 0.3026, 0.8262, 0.2021], ["O", "2i", 0.35, 0.0768, 0.9812], ["O", "2i", 0.4188, 0.6293, 0.0426], ["O", "2i", 0.4214, 0.4192, 0.2357], ["O", "2i", 0.4866, 0.3302, 0.5242]], "relaxed_in": "r²SCAN+rVV10", "starting_structure": "a measured one from the Crystallography Open Database", "slab": {"atoms": 132, "thickness_A": 14.8, "surface_cell": {"a": 8.99, "b": 9.44, "gamma": 100.6}}}, "ground_state": {"method": "r²SCAN+rVV10", "program": "dft", "energy_above_hull_meV_per_atom": 106, "magnetic_order": "antiferromagnetic", "kind_of_order_is_decided_in_this_method": false}, "notes_on_the_results": {"notes": ["More than 3.5 Å below the face, neighbouring atoms move 1.3 Å against each other as the slab relaxes, so it may no longer be a piece of this crystal. So its figures are unreliable, and none is given as a value.", "The remaining notes are on the crystal's structure and ground state.", "The crystal's relaxation moved far from the starting structure.", "The magnetic order is undecided, since the lowest states are too close to rank with confidence."], "on_the_method": {"known_error": "None applies, since it gives no value."}}, "run_times": {"this_property": ["The learned potential PET-OMat, first guess at the structure, which DFT may not use (66 atoms): 32 s on 4 vCPUs (AMD EPYC).", "The learned potential PET-OMat, screening and relaxations of candidate slabs, 6 runs: from 8 s (at most 96 atoms) to 31 min (at most 200 atoms, 14 faces) on 16 vCPUs, summing to 44 min.", "r²SCAN+rVV10 relaxation in a fixed cell, 5 runs (9 k-points, spin-polarised, cell with vacuum): from 8.1 min (132 atoms, 11 steps) to 20 min (198 atoms, 10 steps) on 16 vCPUs, summing to 67 min.", "r²SCAN+rVV10 single point, 10 runs (spin-polarised): from 2.2 min (132 atoms, 4 k-points, cell with vacuum) to 15 min (198 atoms, 12 k-points, cell with vacuum) on 16 vCPUs (Intel Xeon), summing to 68 min.", "r²SCAN+rVV10 single point with band energies, 4 runs (spin-polarised): from 94 s (66 atoms, 18 k-points, bands at 1 k-point) to 22 min (198 atoms, 12 k-points, bands at 17 k-points, cell with vacuum) on 16 vCPUs (Intel Xeon), summing to 46 min.", "HSE06 single point with band energies (66 atoms, 18 k-points, bands at 2 k-points, spin-polarised): 86 min on 32 vCPUs (Intel Xeon).", "HSE06 single point, with its SCF unconverged, 3 runs (132 atoms, 4 k-points, spin-polarised, cell with vacuum): 22 to 39 min each on 32 vCPUs (Intel Xeon), summing to 87 min.", "HSE06 single point, unfinished (132 atoms, 4 k-points, spin-polarised, cell with vacuum): 13 h on 32 vCPUs (Intel Xeon).", "Together these used 552 vCPU-hours.", "These runs were for 3 cuts of its faces together."]}}